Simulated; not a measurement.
{"formula": "BeSiAsP", "space_group": "I2_12_12_1", "property": "point defect", "of": {"defect": "Al on Si's site"}, "method": {"name": "HSE06 supercell at one k-point, with the atoms held where r²SCAN left them after a search in PBEsol, and corrected for its size", "program": "VASP 6.6.1, with our DFT code for the band gap and the permittivities, and pydefect 0.10.1 for the correction"}, "notes": ["Charges from +1 to −1 were calculated, in a supercell of 48 atoms whose images lie 9.8 Å apart. There, at one mean-value k-point, away from Γ, VASP relaxed nine defect structures with PBEsol, and then, with r²SCAN, the best at each charge that the defect held. A relaxation stops, often at its first step in the second functional, once it is predicted to gain under 4 meV more in the first or 8 meV in the second, and that gain is counted. One that runs out of steps may have up to 50 meV left. The size correction (after Kumagai and Oba) uses a static permittivity of 10.1 to 10.5 by axis.", "Only the nearest neighbours are listed, so longer bonds may be left out.", "A shallow level's depth isn't the hybrid's own, since the model takes its mass and permittivity from the study in r²SCAN.", "The remaining notes are on the crystal's structure and ground state.", "The gap in r²SCAN is typically 20 to 30% too narrow, by our tests."], "caution": "Some of these results are doubtful; see the notes after them.", "structure": {"cell": {"a": 5.221, "b": 5.233, "c": 10.416}, "sites": [["Be", "4c", 0, 0.25, 0.119], ["Si", "4c", 0, 0.25, 0.6213], ["As", "4a", 0.7692, 0, 0.25], ["P", "4b", 0.25, 0.0107, 0]], "relaxed_in": "r²SCAN", "starting_structure": "a calculated one from the Open Quantum Materials Database"}, "values": {"host_band_gap_eV": 1.53, "stable_charges": [0, -1], "transition_levels": [{"charges": "0/-1", "above_valence_band_eV": 0.07, "below_conduction_band_eV": 1.46, "kind": "shallow acceptor"}]}, "ground_state": {"method": "r²SCAN", "program": "our DFT code", "energy_above_hull_meV_per_atom": 8, "magnetic_order": "none"}, "notes_on_the_results": {"notes": ["VASP then ran HSE06 on two of the defect's structures and on the perfect cell, with the atoms held. Those are the states that were stable in r²SCAN or might become so, and the hybrid hasn't tested any other charge. The valence-band top is the perfect cell's highest level, moved by r²SCAN's step from its k-point to the true top, and the gap of 1.5 eV is HSE06's by our DFT code.", "As the Fermi level rises through the gap, the defect's charge goes from 0 to −1. (0/−1) is shallow: no deeper state of its hole was found, and a hydrogen-like model with a calculated band mass of 0.5 free-electron masses binds it by roughly 0.065 eV. No positive state was found to be stable in the gap.", "Counting from the valence-band top, the study from r²SCAN's energies, in the same gap, has (0/−1) shallow, about 0.065 eV from the valence-band top by a hydrogen-like model.", "At a charge of −1, it has 2 P at 2.34 Å and 2 As at 2.40 Å, where Si had 2 P at 2.27 Å and 2 As at 2.34 Å.", "In HSE06 some of the charge is in a band at a charge of 0, so that state is left out.", "These further numbers aren't settled. A state at a charge of 0 isn't counted, since some of the charge is in a band. If it is counted, then by HSE06's own states, at 0 and −1, (0/−1) lies 0.33 eV above the valence-band top. The energy of so spread a hole depends on the cell. At its one k-point, the perfect crystal's highest filled level lies 0.13 eV below the valence-band top, and the hole gains up to 0.15 eV by exchange with itself.", "Another form of this crystal is 5 meV per atom lower, so this one may be unstable to a distortion that this supercell can't hold."], "on_the_method": {"known_error": "Only two deep acceptors' levels were checked, which were 0.06 and 0.13 eV deeper than measured."}}, "run_times": {"this_property": ["Our DFT code, r²SCAN single point (8 atoms, 72 k-points): 6 s on 4 vCPUs (AMD EPYC).", "Our DFT code, HSE06 single point with band energies, 2 runs (8 atoms, 5×5×5 k-mesh): 47 s (bands at 2 k-points) and 49 s (bands at 1 k-point) on 16 vCPUs (AMD EPYC).", "Our DFT code, r²SCAN single point with band energies (8 atoms, 128 k-points, bands at 4 k-points): 9 s on 4 vCPUs (AMD EPYC).", "Our DFT code, r²SCAN DFPT Γ-point phonons, permittivity and Born charges with their ground state (8 atoms, 144 k-points, 9×9×9 k-mesh for the density and further k-points of its own for the field's response): 36 s on 16 vCPUs (AMD EPYC).", "pydefect, finite-size charge corrections, 9 runs: 2 to 3 s each on 4 vCPUs (AMD EPYC), summing to 19 s.", "Its runs, timed or not, include those on the perfect crystal, and the semilocal search for the defect's structures."]}}